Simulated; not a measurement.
{"formula": "Mg14HfBi", "space_group": "P-6m2", "property": "plasma frequency and Fermi velocity", "method": {"name": "r²SCAN", "program": "The DFT code and BoltzTraP2 26.3.1", "known_error": "In our tests on 28 metals, its plasma frequencies missed the measured ones by 13% in the median and were mostly too high, most of all in the magnets Fe and FeSn, at 1.7 and 2.6 times the measured."}, "notes": ["BoltzTraP2 interpolated the bands from 336 irreducible k-points. The sums over the Fermi surface are at 300 K, without spin–orbit coupling. The plasma frequency is Drude's, unscreened. All electrons are taken to have one mean free path λ, which isn't calculated. Correlations that make electrons heavier are left out."], "structure": {"cell": {"a": 6.39, "c": 10.302}, "sites": [["Mg", "2g", 0, 0, 0.243], ["Mg", "3j", 0.8301, 0.1699, 0], ["Mg", "3k", 0.8347, 0.1653, 0.5], ["Mg", "6n", 0.497, 0.503, 0.2447], ["Hf", "1c", "1/3", "2/3", 0], ["Bi", "1d", "1/3", "2/3", 0.5]], "relaxed_in": "r²SCAN", "starting_structure": "a calculated one from the Alexandria database"}, "values": {"plasma_frequency_eV": 3.61, "rms_fermi_velocity_1e5_m_per_s": 4.66, "resistivity_times_mean_free_path_1e-16_ohm_m2": 19.9, "lowest_plasma_frequency_eV": 2.94, "highest_plasma_frequency_eV": 3.9, "resistivity_times_mean_free_path_along_best_axis_1e-16_ohm_m2": 17.4, "resistivity_times_mean_free_path_along_worst_axis_1e-16_ohm_m2": 27.8}, "ground_state": {"method": "r²SCAN", "program": "dft", "energy_above_hull_meV_per_atom": 78, "magnetic_order": "none"}, "notes_on_the_results": {"notes": ["The plasma frequency is 3.90 eV in the ab plane and 2.94 along c, with a root mean square of 3.61. On their own k-mesh, these sums have 0.52 states per eV and atom at the Fermi level.", "The resistivity times λ is 17.4 × 10⁻¹⁶ Ω m² in the ab plane and 27.8 along c, with a harmonic mean of 19.9."]}, "run_times": {"this_property": ["r²SCAN single point with band energies, 7 runs (16 atoms, 144 k-points): from 12 s (bands at 30 k-points) to 2.3 min (bands at 320 k-points) on 16 vCPUs (Intel Xeon), summing to 6.5 min.", "BoltzTraP2, band interpolation and Boltzmann transport, 4 runs (16 atoms): from 3 s (9 bands, 30 irreducible k-points) to 4 s (9 bands, 336 irreducible k-points) on 4 vCPUs (AMD EPYC), summing to 13 s.", "Together these used 1.7 vCPU-hours."]}}